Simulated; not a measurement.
{"formula": "CaFe4Sn6", "space_group": "I-42m", "property": "relaxed structure and formation energy", "method": {"name": "r²SCAN", "program": "dft", "known_error": "On magnetic metals in our tests, it missed measured formation enthalpies by 0.08 eV per atom and volumes by 2% on average. Its competing phases and elements may have used any of our builds. Put on one zero, their energies agreed within 0.13 meV per atom in nine of ten, but about one magnetic run in fifty ended in another state."}, "notes": ["The values with spin–orbit coupling rest on a further run, with no atom moved and the spins started along c. All the others leave it out.", "The hull is built from a list of measured and predicted phases of these elements, in the same method. Most of those were relaxed by a learned potential and then loosely by DFT, which in a few left the potential's cell as it was.", "In our tests the cohesive energies of 22 transition metals missed by 0.4 eV per atom on average, and a compound carries its elements' errors in proportion.", "The states at the Fermi level are averaged over about 0.1 eV.", "A label such as Sn1 counts that element's sites, in the structure's order.", "Our list of phases has no other structure of this formula, so none was compared.", "r²SCAN puts the magnetic metals Cr, Fe and Co too low in energy beside many of their compounds, so one that has been made can seem unstable, most of all where that element is among its competing phases. In our tests, the formation energies of CoSb, Co₂P, Zr₂Co, HfCo₂, FeGe, FeSi and Cr₃Si lay about 0.1 to 0.2 eV per atom above measured ones, but those of Pt's alloys with Cr or Fe (CrPt₃, FePt, FePt₃ and Fe₃Pt) lay about as far below. r²SCAN puts grey tin, the reference for Sn, about 0.1 eV per atom too far below white tin, the metal (against the real difference in Mehl et al., arXiv:2010.07168). So a metal's formation energy can be about 0.1 eV too high for each Sn atom, as our fit to measured intermetallics also finds, with a wide scatter. That changes its energy above the hull only where elemental Sn is a competing phase.", "r²SCAN can give a metal moments that are too large, or that the real one lacks, and can choose the wrong order."], "caution": "Some of these results are doubtful; see the notes after them.", "values": {"formation_energy_eV_per_atom": 0.007, "energy_above_hull_meV_per_atom": 156, "cohesive_energy_eV_per_atom": 3.66, "band_gap_eV": 0.0, "states_at_fermi_level_per_eV_per_atom": 0.51, "unenhanced_sommerfeld_coefficient_mJ_per_K2_per_mol_of_atoms": 1.21, "density_g_per_cm3": 7.21, "volume_Å3_per_atom": 20.44, "magnetic_order": "antiferromagnetic", "kind_of_order_is_decided_in_this_method": false, "net_moment_μB_per_formula_unit": 0.0, "formation_energy_with_spin_orbit_eV_per_atom": 0.008, "band_gap_with_spin_orbit_eV": 0.0, "states_at_fermi_level_with_spin_orbit_per_eV_per_atom": 0.52, "dimensions_of_bonding": 3, "is_polar": false, "nearest_neighbours_Å": {"Fe–Fe": 2.46, "Fe–Sn": 2.6, "Ca–Sn": 3.3}, "neighbours": {"Ca": "12 Sn (4 at 3.30, 4 at 3.42 and 4 at 3.65 Å) and 4 Fe at 3.44 Å", "Fe": "3 Fe (2 at 2.46 and 1 at 2.93 Å), 6 Sn at 2.60 to 2.74 Å and 1 Ca at 3.44 Å", "Sn1": "4 Fe at 2.69 Å, 4 Sn at 3.23 Å and 2 Ca at 3.42 Å", "Sn2": "4 Fe (1 at 2.60, 2 at 2.72 and 1 at 2.74 Å), 9 Sn at 3.23 to 3.71 Å and 2 Ca at 3.30 and 3.65 Å"}, "lowest_mixture_of_other_formulas": [{"formula": "Fe", "share_of_atoms": 0.364}, {"formula": "Sn", "share_of_atoms": 0.364}, {"formula": "CaSn2", "space_group": "R-3m", "share_of_atoms": 0.273, "formation_energy_eV_per_atom": -0.548, "structure_is_by_analogy": true}], "energy_above_that_mixture_meV_per_atom": 156}, "structure": {"cell": {"a": 6.849, "c": 9.586}, "sites": [["Ca", "2a", 0, 0, 0], ["Fe", "8i", 0.1514, 0.1514, 0.4308], ["Sn", "4c", 0, 0.5, 0], ["Sn", "8i", 0.1883, 0.1883, 0.7136]], "relaxed_in": "r²SCAN", "before_relaxation": {"source": "a guess, made by putting other elements into a known structure and scaling its cell", "space_group": "I-42m", "cell": {"a": 6.764, "c": 9.45}, "sites": [["Ca", "2a", 0, 0, 0], ["Fe", "8i", 0.1696, 0.1696, 0.426], ["Sn", "4c", 0, 0.5, 0], ["Sn", "8i", 0.1787, 0.1787, 0.7081]]}}, "notes_on_the_results": {"notes": ["DFT reaches this structure both by itself and after a learned potential has taken the relaxation's first steps. No distortion of lower symmetry was looked for, except any that an order of spins or orbitals brings, so the crystal may be unstable against one.", "The formation energy is relative to fcc Ca, ferromagnetic bcc Fe and grey Sn.", "The magnetic order is undecided, since the lowest states are too close to rank with confidence.", "In its magnetic order, a distortion strains the crystal by up to 1.8% and shifts atoms by up to 0.09 Å, which is averaged out in the structure that is given."]}, "run_times": {"relaxation_and_ground_state": ["The learned potential PET-OMat, first guess at the structure, which DFT may not use (11 atoms): 10 s on 4 vCPUs (AMD EPYC).", "r²SCAN single point, 5 runs (11 atoms): from 16 s (192 k-points, light settings) to 41 s (192 k-points, spin-polarised, light settings) on 4 vCPUs (AMD EPYC), summing to 2.1 min.", "r²SCAN single point, 10 runs (spin-polarised): from 15 s (22 atoms, 96 k-points, light settings) to 52 s (22 atoms, 192 k-points) on 16 vCPUs (AMD EPYC), summing to 4.0 min.", "r²SCAN relaxation, 8 runs (spin-polarised): from 16 s (11 atoms, 75 k-points, 7 steps) to 98 s (22 atoms, 108 k-points, 8 steps) on 16 vCPUs (AMD EPYC), summing to 6.3 min.", "r²SCAN single point with band energies (22 atoms, 192 k-points, bands at 109 k-points, spin-polarised): 2.2 min on 16 vCPUs (AMD EPYC).", "r²SCAN single point with density of states (22 atoms, 54 k-points, 432-point k-mesh for the density of states, spin-polarised): 74 s on 16 vCPUs (AMD EPYC).", "r²SCAN+SOC single point with density of states (22 atoms, 54 k-points, 432-point k-mesh for the density of states): 3.3 min on 16 vCPUs (AMD EPYC).", "Together these used 4.7 vCPU-hours."]}}